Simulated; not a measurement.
{"formula": "B2S2O9", "space_group": "C2", "property": "Seebeck coefficient against doping and temperature", "of": {"carriers": "holes"}, "method": {"name": "Boltzmann equation at a constant relaxation time, on r²SCAN's bands with spin–orbit coupling and without rVV10", "program": "The DFT code and BoltzTraP2 26.3.1", "known_error": "In our only tests with gaps over 1 eV in r²SCAN, on three oxides and TiCoSb, whose gaps reach 2.2 eV, it fell short of all 14 measured coefficients, typically by a third."}, "notes": ["BoltzTraP2 interpolated the bands from 166 k-points that symmetry leaves distinct, and misses further points near the edges by about 1 meV.", "Each mass is that of one parabolic band with as many holes and the same conductivity or Seebeck coefficient.", "The values without an axis are for grains of all orientations side by side. In so low a symmetry the axes are the conductivity's principal ones, which are found anew at each doping and temperature.", "While one sign of carrier conducts, the coefficient depends on how the relaxation time changes with energy, and not on its length. The second set of values has scattering in proportion to the density of states, which in doped crystals missed measurements by more, nearly always falling short, and sometimes had the wrong sign.", "Doping only moves the Fermi level in the static crystal's bands, which is crude at 10²¹ per cm³. Phonon drag and polarons are left out, and whether the crystal can be so doped or so heated isn't calculated.", "The remaining notes are on the crystal's structure and ground state.", "The gap in r²SCAN+rVV10 is typically 20 to 30% too narrow, by our tests."], "caution": "Some of these results are doubtful; see the notes after them.", "values": {"net_doping_per_cm3": [1e+18, 1e+19, 1e+20, 1e+21], "seebeck_coefficient_microvolt_per_K": {"300 K": [710, 512, 317, 144], "600 K": [806, 607, 409, 216], "900 K": [851, 652, 454, 258]}, "seebeck_coefficient_with_scattering_by_density_of_states_microvolt_per_K": {"300 K": [624, 426, 232, 63], "600 K": [732, 534, 336, 146], "900 K": [792, 593, 395, 200]}, "seebeck_coefficient_by_axis_microvolt_per_K": {"best conducting": {"300 K": [705, 507, 312, 138], "600 K": [796, 598, 400, 207], "900 K": [839, 641, 442, 245]}, "second": {"300 K": [698, 500, 306, 163], "600 K": [822, 624, 426, 232], "900 K": [864, 666, 467, 270]}, "third": {"300 K": [731, 533, 338, 136], "600 K": [803, 605, 407, 216], "900 K": [855, 657, 459, 263]}}, "conductivity_over_relaxation_time_1e18_per_ohm_m_s": {"300 K": [0.0074, 0.074, 0.72, 5.9], "600 K": [0.0041, 0.041, 0.41, 3.6], "900 K": [0.0027, 0.027, 0.26, 2.5]}, "conductivity_over_relaxation_time_by_axis_1e18_per_ohm_m_s": {"best conducting": {"300 K": [0.011, 0.11, 1.1, 8.6], "600 K": [0.0058, 0.058, 0.57, 5.1], "900 K": [0.0036, 0.036, 0.35, 3.3]}, "second": {"300 K": [0.0058, 0.058, 0.56, 4.8], "600 K": [0.0035, 0.035, 0.35, 3.2], "900 K": [0.0024, 0.024, 0.24, 2.3]}, "third": {"300 K": [0.0054, 0.054, 0.53, 4.3], "600 K": [0.003, 0.03, 0.3, 2.7], "900 K": [0.002, 0.02, 0.2, 1.8]}}, "fermi_level_below_the_valence_band_top_eV": {"300 K": [-0.15, -0.09, -0.03, 0.05], "600 K": [-0.37, -0.25, -0.13, -0.01], "900 K": [-0.62, -0.45, -0.27, -0.08]}, "conductivity_mass_in_electron_masses": {"300 K": [3.8, 3.8, 3.9, 4.7], "600 K": [6.9, 6.9, 7.0, 7.7], "900 K": [11, 11, 11, 11]}, "seebeck_mass_in_electron_masses": {"300 K": [5.3, 5.3, 5.4, 5.8], "600 K": [5.6, 5.6, 5.6, 5.5], "900 K": [5.3, 5.3, 5.3, 5.2]}, "highest_power_factor_over_relaxation_time_1e10_W_per_m_K2_s": {"300 K": 12, "600 K": 17, "900 K": 16}, "doping_at_that_power_factor_per_cm3": {"300 K": 8e+20, "600 K": 1e+21, "900 K": 1e+21}, "seebeck_coefficient_at_that_power_factor_microvolt_per_K": {"300 K": 159, "600 K": 216, "900 K": 258}, "gap_of_these_bands_eV": 7.76}, "structure": {"cell": {"a": 7.769, "b": 4.151, "c": 8.459, "beta": 95.16}, "sites": [["B", "4c", 0.0019, 0, 0.8536], ["S", "4c", 0.1679, 0.4986, 0.7291], ["O", "2a", 0, 0.8552, 0], ["O", "4c", 0.0361, 0.7659, 0.7253], ["O", "4c", 0.1321, 0.2671, 0.8615], ["O", "4c", 0.166, 0.1614, 0.208], ["O", "4c", 0.1685, 0.3501, 0.5798]], "relaxed_in": "r²SCAN+rVV10", "starting_structure": "a calculated one from the Materials Project"}, "ground_state": {"method": "r²SCAN+rVV10", "program": "dft", "energy_above_hull_meV_per_atom": 0, "magnetic_order": "none"}, "notes_on_the_results": {"notes": ["The bands have a gap of 7.76 eV, against a gap of 7.76 eV without spin–orbit coupling.", "Within 0.3 eV of their top, the valence bands have maxima at a point near k = (1, 0.31, 0) (2 valleys), at a point near k = (0.94, 0.08, 0.17) (one valley, 0.14 eV lower), at a point near k = (0.01, 0.43, 0) (2 valleys, in one spin–orbit branch, 0.24 eV lower), at a point near k = (0.01, 0.28, −0.5) (2 valleys, 0.24 eV lower) and further off at other points. Here k is in the reciprocal axes of the conventional cell. Valleys with a barrier of under 15 meV between them count as one. Where the coupling parts the spins, a valley that is named for a point may lie beside it.", "The highest power factor is sought among the dopings of 10¹⁷ to 10²¹ per cm³ that give the coefficient the carriers' own sign, and leave the Fermi level within 0.5 eV of the gap. At 600 and 900 K it is still rising at one of those limits."]}, "run_times": {"this_property": ["r²SCAN single point, 2 runs (13 atoms): 8 s (72 k-points) and 19 s (300 k-points) on 4 vCPUs (AMD EPYC).", "r²SCAN single point with band energies (13 atoms, 72 k-points, bands at 118 k-points): 10 s on 16 vCPUs (AMD EPYC).", "r²SCAN single point with band energies, 2 runs (13 atoms, 72 k-points): 11 s (bands at 20 k-points) and 11 s (bands at 15 k-points) on 4 vCPUs (AMD EPYC).", "r²SCAN+SOC single point with band energies, 3 runs (13 atoms, 72 k-points): from 7 s (bands at 5 k-points) to 25 s (bands at 115 k-points) on 16 vCPUs (AMD EPYC), summing to 50 s.", "BoltzTraP2, band interpolation and Boltzmann transport (13 atoms, 20 bands, 166 irreducible k-points): 12 s on 4 vCPUs (Intel Xeon).", "BoltzTraP2, band interpolation and search for valleys (13 atoms, 20 bands, 166 irreducible k-points): 4 s on 4 vCPUs (Intel Xeon).", "Together these used 20 vCPU-minutes."]}}